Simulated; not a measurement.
{"formula": "Ti2VIr", "space_group": "P4_2/mmc", "property": "Bader charges", "method": {"name": "r²SCAN, with Bader's analysis of the density", "program": "our DFT code", "known_error": "In our tests on over 100 crystals, our DFT code's and VASP's mean charges of an element differed by 0.01 e in the median, and by about 0.3 e at most, in perchlorates, where our DFT code's match a calculation with all the electrons."}, "notes": ["A Bader charge is not an oxidation state: in a salt it's usually smaller, and in an alloy it also counts how the atoms share the space.", "Our own script averages the atoms' charges, and gives any maximum of the density on a bond between two like atoms of a non-metal or metalloid to those atoms.", "Electrons between the atoms, as in an electride, count as an atom's unless the density has a maximum there.", "The values leave out spin–orbit coupling."], "caution": "The crystal's structure or ground state is in some doubt; see the notes after the results.", "values": {"mean_charges_e": {"Ti": 1.06, "V": 0.63, "Ir": -2.74}, "mean_basin_volumes_Å3": {"Ti": 10.7, "V": 12.0, "Ir": 25.9}}, "structure": {"cell": {"a": 4.962, "c": 4.824}, "sites": [["Ti", "4j", 0.2521, 0, 0], ["V", "2f", 0.5, 0.5, 0.25], ["Ir", "2c", 0, 0.5, 0]], "relaxed_in": "r²SCAN", "starting_structure": "a calculated one from the Open Quantum Materials Database"}, "ground_state": {"method": "r²SCAN", "program": "our DFT code", "energy_above_hull_meV_per_atom": 78, "magnetic_order": "antiferromagnetic", "kind_of_order_is_decided_in_this_method": false}, "notes_on_the_results": {"notes": ["The remaining notes are on the crystal's structure and ground state.", "The crystal lies 78 meV per atom above another structure of this formula, one from the Materials Project in space group Fm-3m.", "The magnetic order is undecided, since the lowest states are too close to rank with confidence. DFT often gives a metal weak moments that the real one lacks, so this one's may not be real."]}, "run_times": {"this_property": ["Our DFT code, r²SCAN single point with Bader charges (8 atoms, 686 k-points, spin-polarised): 33 s on 16 vCPUs (AMD EPYC)."]}}